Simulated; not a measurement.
{"formula": "Sr2PdGa3Ge4", "space_group": "P-4m2", "property": "plasma frequency and Fermi velocity", "method": {"name": "r²SCAN", "program": "The DFT code and BoltzTraP2 26.3.1", "known_error": "In our tests on 28 metals, its plasma frequencies missed the measured ones by 13% in the median and were mostly too high, most of all in the magnets Fe and FeSn, at 1.7 and 2.6 times the measured."}, "notes": ["BoltzTraP2 interpolated the bands from 654 irreducible k-points. The sums over the Fermi surface are at 300 K, without spin–orbit coupling. The plasma frequency is Drude's, unscreened. All electrons are taken to have one mean free path λ, which isn't calculated. Correlations that make electrons heavier are left out."], "structure": {"cell": {"a": 4.522, "c": 10.273}, "sites": [["Sr", "2g", 0, 0.5, 0.2455], ["Pd", "1a", 0, 0, 0], ["Ga", "1b", 0.5, 0.5, 0], ["Ga", "2g", 0, 0.5, 0.627], ["Ge", "1c", 0.5, 0.5, 0.5], ["Ge", "1d", 0, 0, 0.5], ["Ge", "2g", 0, 0.5, 0.8725]], "relaxed_in": "r²SCAN", "starting_structure": "a calculated one from the Alexandria database"}, "values": {"plasma_frequency_eV": 4.42, "rms_fermi_velocity_1e5_m_per_s": 7.21, "resistivity_times_mean_free_path_1e-16_ohm_m2": 21.8, "lowest_plasma_frequency_eV": 1.21, "highest_plasma_frequency_eV": 5.35, "resistivity_times_mean_free_path_along_best_axis_1e-16_ohm_m2": 15.3, "resistivity_times_mean_free_path_along_worst_axis_1e-16_ohm_m2": 142}, "ground_state": {"method": "r²SCAN", "program": "dft", "energy_above_hull_meV_per_atom": 82, "magnetic_order": "none"}, "notes_on_the_results": {"notes": ["The plasma frequency is 5.35 eV in the ab plane and 1.21 along c, with a root mean square of 4.42. On their own k-mesh, these sums have 0.30 states per eV and atom at the Fermi level.", "The resistivity times λ is 15.3 × 10⁻¹⁶ Ω m² in the ab plane and 142 along c, with a harmonic mean of 21.8."]}, "run_times": {"this_property": ["r²SCAN single point with band energies (10 atoms, 216 k-points, bands at 50 k-points): 35 s on 4 vCPUs (Intel Xeon).", "r²SCAN single point with band energies, 6 runs (10 atoms, 216 k-points): from 15 s (bands at 105 k-points) to 38 s (bands at 320 k-points) on 16 vCPUs (AMD EPYC), summing to 2.9 min.", "BoltzTraP2, band interpolation and Boltzmann transport, 4 runs (10 atoms, 5 bands): from 5 s (50 irreducible k-points) to 11 s (654 irreducible k-points) on 4 vCPUs (AMD EPYC), summing to 29 s.", "Together these used 50 vCPU-minutes."]}}